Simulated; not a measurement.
{"subject": "A step of wet etching: the Si–O bond of SiF₃–OSiH₃, attacked in water by H₂SO₄, with 3 further water molecules", "context": "The cluster is a free molecule that stands for one site of SiO₂, with no lattice to hold it. The etchant is met in hot sulfuric acid. Clusters and etchants are crossed systematically, so this needn't be a workable etch, and one step's rate isn't a film's etch rate.", "cluster_smiles": "F[Si:1](F)(F)[O:2][SiH3]", "etchant_smiles": "[OH:3]S(O)(=O)=O", "numbered_atoms": "1 is the centre, 2 leaves it, and 3 or an atom like it attacks. Protons on N, O, S and halogens are free to move, so the names are of the starting forms.", "total_charge": 0, "method": {"search": "A learned potential (OrbMol-v2), with a correction for the solvent that we fitted to DFT, searched at random for the complexes, intermediates and saddles, with protons passing directly or by way of the other molecules. It kept only paths on which the named etchant breaks the named bond, though a water may bind the centre too, and which leave the cluster's other bonds whole. So an attack by another of the molecules, on another bond or on a capping group may be faster. Most of that search ran on a quicker network that we taught to copy the potential, which then refined the lowest. All structures are closed shells, so no path by way of radicals, or of the solid's own electrons and holes, was searched.", "structures_and_vibrations": "B3LYP-D4 in PySCF, in a C-PCM continuum of water with SMD's radii (but at least 2 Å for metals), then converged the lowest candidates, followed each saddle downhill to both its ends by relaxations in short steps, and gave the vibrations, by differences of its forces. Its basis is def2-SVP on H to F, and def2-TZVP on heavier atoms without the main groups' f functions, with diffuse functions on N, chalcogens and halogens. Every structure, vibration and energy here is from DFT or beyond. ", "energies": "Final energies are single points by PySCF, in the def2-TZVPD basis with density fitting, in SMD's continuum of water at 25 °C, with SMD18's radii for Br and I and at least 2 Å for each metal. Elements past Kr have def2's scalar-relativistic core potentials, and there is no other relativity, no spin–orbit coupling and no counterpoise correction. The second continuum is C-PCM, with 1.2 times the van der Waals radii (1.32 Å for H, and at least 2.4 Å for metals) and no surface tensions. The values in a vacuum are on the same structures. There most ions with two or more negative charges don't bind their last electrons, which only the basis holds in. CCSD(T) is a composite estimate of its basis limit in a vacuum, with ωB97M-V's solvation energy added: Hartree–Fock in quadruple zeta, MP2's correlation extrapolated from triple and quadruple zeta (both by PySCF), and Psi4's DLPNO-CCSD(T) less its local MP2 in triple zeta, with its normal cut-offs, but for a tight one on pairs and looser ones on triples. The bases are jun-cc-pV(n+d)Z for H, B to F and Al to Cl, cc-pwCVnZ for the d block, and aug-cc-pwCVnZ less its highest diffuse shell for the heavier p block, with core potentials from Cu on. The d block's outer cores and the heavier p block's d shells are correlated, and other cores are frozen. On 14 small reactions of ours, the local approximation was 0.014 eV (0.6% of their mean size) from canonical CCSD(T) on average, and at most 0.04 eV (3%), and bound every complex a little too weakly.", "charges_and_bond_orders": "Charges, Wiberg's bond orders (both in intrinsic atomic orbitals) and frontier levels are ωB97M-V's in SMD. Atoms are numbered by their lines in that point's own structure, and angles are in degrees.", "free_energies": "A free energy adds to each method's energy the zero-point and thermal terms of a rigid rotor and harmonic oscillator, with Grimme's free-rotor entropy for soft modes, at 1 mol/L. Each state is the lowest arrangement that was found for it, with no symmetry number or entropy of conformers, so values are for one bond. Changes of conformer and of hydrogen bonds, the moves of protons away from an intermediate's centre or within the reactants' and products' complexes, and a metal's uptake of water are all taken to be fast.", "barriers_and_rates": "The barrier is the largest rise in free energy along the path, from the separate reactants, their complex, or any intermediate that is reached before that rise's top. B3LYP-D4, with estimated thermal terms, judges which minima off the path are so reached. But where such a minimum seemed deep enough to raise the barrier, and its way in lay within about 30 kJ/mol of that top, ωB97M-V at 25 °C settles it for all methods. Every method's barrier is along the path that is lowest by ωB97M-V, which needn't be its own lowest. Rates are Eyring's, with no tunnelling or recrossing. The continuum is that of pure water at 25 °C at every temperature, which is a rough stand-in for a hot or concentrated bath, and its own entropy is counted in the energy. Bringing molecules together costs a gas's entropy here, so a barrier from the separate reactants probably grows too fast with temperature, by roughly 15 kJ/mol in 100 K, and these rates give no reliable activation energy."}, "known_errors": "These calculations missed their check against measurements, in every method. On 31 measured rates of molecules in water, ωB97M-V's barriers are 13 kJ/mol (17%) off on average, which is over a hundredfold in rate. It orders 49 of 53 clearly different pairs of molecules' rates rightly, but its differences are about as far off as the measured ones are large. Against 19 etch rates of Si, Ge and their compounds, each taken as one site's barrier, it's 27 kJ/mol (30%) off, and orders only 16 of 21 clear pairs rightly, so it doesn't predict selectivities. Its 22 activation energies are 30 kJ/mol (51%) too low on average. No molecule tested an oxidation, fluoride's attack on Si, or any bond of Si or Ge but Si–O, and nothing tested HfO₂, ZrO₂, a low-k film or any III–V compound but AlN. For Si–O bonds, ωB97M-V's barriers are 13 kJ/mol (19%) too high on average for four methylsiloxanes with H₃O⁺ and OH⁻, but 30 (30%) too low against six etch rates of silica. In our own tests, three new searches in place of the one, with an earlier and less thorough way of following them up, moved 102 barriers by 4 kJ/mol (6%) on average, 13 of them by over 10, and by at most 26. Converging and vibrating the structures again in a triple-zeta basis on every atom moved 21 smaller cases' barriers by 1.2 kJ/mol (1.4%) on average, and by at most 4. The forces leave out the grid's response. Adding it, on a finer grid, moved 34 structures' free energies by 0.3 kJ/mol on average (0.4% of a typical barrier), and by at most 3.", "separate_reactants": {"about": "The zero of every level is the cluster alone at 1 mol/L, and the etchant together with its waters at 1 mol/L, each in the continuum. That leaves out the coming together of HSO₄⁻ and H₃O⁺ from a dilute bath, whose free energy is +21 kJ/mol by ωB97M-V at 1 mol/L, from three waters round each.", "cluster": {"centre": "Si2", "centre's_charge": 2.16, "centre's_neighbours": [{"atoms": "Si2–O5", "group": "O(Si), which leaves", "length_ang": 1.569, "bond_order": 0.81, "charge": -1.02, "hydrogen_bonds_accepted": 0}, {"atoms": "Si2–F1", "group": "F", "length_ang": 1.585, "bond_order": 0.66, "charge": -0.57, "hydrogen_bonds_accepted": 0, "angle_from_the_leaving_atom": 112}, {"atoms": "Si2–F3", "group": "F", "length_ang": 1.586, "bond_order": 0.66, "charge": -0.57, "hydrogen_bonds_accepted": 0, "angle_from_the_leaving_atom": 112}, {"atoms": "Si2–F4", "group": "F", "length_ang": 1.586, "bond_order": 0.66, "charge": -0.57, "hydrogen_bonds_accepted": 0, "angle_from_the_leaving_atom": 112}], "highest_filled_eV": -11.712, "lowest_empty_eV": 0.612}, "etchant_with_its_waters": {"molecules": "HSO₄⁻ + H₃O⁺ + 2 H₂O", "highest_filled_eV": -10.471, "imaginary_modes_counted_as_real_per_cm": ["7i"]}}, "mechanism": "associative: the centre takes a new group, and the bond breaks afterwards", "lowest_path_found": [{"point": "the reactants' complex", "molecules": "Si₂H₃OF₃ + HSO₄⁻ + H₃O⁺ + 2 H₂O", "free_energy_at_25_C_kJ_per_mol": {"ωB97M-V": 31.0, "PBE0-D3(BJ)": 36.7, "r²SCAN-D4": 33.2, "LC-ωPBE-D3(BJ)": 33.8, "ωB97M-V in C-PCM": 34.6}, "energy_without_thermal_terms_by_ωB97M-V_kJ_per_mol": -29.1, "centre": "Si2", "centre's_charge": 2.12, "centre's_neighbours": [{"atoms": "Si2–O5", "group": "O(Si), which leaves", "length_ang": 1.571, "bond_order": 0.8, "charge": -1.01, "hydrogen_bonds_accepted": 0}, {"atoms": "Si2–F1", "group": "F", "length_ang": 1.596, "bond_order": 0.64, "charge": -0.58, "hydrogen_bonds_accepted": 0, "angle_from_the_leaving_atom": 109}, {"atoms": "Si2–F3", "group": "F", "length_ang": 1.584, "bond_order": 0.66, "charge": -0.56, "hydrogen_bonds_accepted": 0, "angle_from_the_leaving_atom": 115}, {"atoms": "Si2–F4", "group": "F", "length_ang": 1.585, "bond_order": 0.66, "charge": -0.57, "hydrogen_bonds_accepted": 0, "angle_from_the_leaving_atom": 115}]}, {"point": "saddle 1", "what": "Between the two ends of its descents, Si2–O9 forms.", "unstable_mode_per_cm": "154i", "that_mode_mostly_changes": ["Si2–O9"], "free_energy_at_25_C_kJ_per_mol": {"ωB97M-V": 37.3, "PBE0-D3(BJ)": 45.4, "r²SCAN-D4": 40.7, "LC-ωPBE-D3(BJ)": 41.6, "ωB97M-V in C-PCM": 39.7}, "energy_without_thermal_terms_by_ωB97M-V_kJ_per_mol": -26.3, "centre": "Si2", "centre's_charge": 2.05, "centre's_neighbours": [{"atoms": "Si2–O5", "group": "O(Si), which leaves", "length_ang": 1.604, "bond_order": 0.75, "charge": -1.01, "hydrogen_bonds_accepted": 0}, {"atoms": "Si2–F1", "group": "F", "length_ang": 1.632, "bond_order": 0.59, "charge": -0.61, "hydrogen_bonds_accepted": 0, "angle_from_the_leaving_atom": 99}, {"atoms": "Si2–F3", "group": "F", "length_ang": 1.601, "bond_order": 0.63, "charge": -0.57, "hydrogen_bonds_accepted": 0, "angle_from_the_leaving_atom": 119}, {"atoms": "Si2–F4", "group": "F", "length_ang": 1.599, "bond_order": 0.64, "charge": -0.57, "hydrogen_bonds_accepted": 0, "angle_from_the_leaving_atom": 120}, {"atoms": "Si2–O9", "group": "O(S)", "length_ang": 2.185, "bond_order": 0.26, "charge": -0.95, "hydrogen_bonds_accepted": 0, "angle_from_the_leaving_atom": 87}]}, {"point": "intermediate 1", "what": "an adduct", "molecules": "Si₂H₄SO₅F₃⁻ + H₃O⁺ + 2 H₂O", "free_energy_at_25_C_kJ_per_mol": {"ωB97M-V": 35.9, "PBE0-D3(BJ)": 39.6, "r²SCAN-D4": 33.5, "LC-ωPBE-D3(BJ)": 37.0, "ωB97M-V in C-PCM": 35.8}, "energy_without_thermal_terms_by_ωB97M-V_kJ_per_mol": -30.3, "centre": "Si2", "centre's_charge": 2.02, "centre's_neighbours": [{"atoms": "Si2–O5", "group": "O(Si), which leaves", "length_ang": 1.651, "bond_order": 0.68, "charge": -1.01, "hydrogen_bonds_accepted": 1}, {"atoms": "Si2–F1", "group": "F", "length_ang": 1.62, "bond_order": 0.61, "charge": -0.59, "hydrogen_bonds_accepted": 0, "angle_from_the_leaving_atom": 121}, {"atoms": "Si2–F3", "group": "F", "length_ang": 1.676, "bond_order": 0.54, "charge": -0.62, "hydrogen_bonds_accepted": 0, "angle_from_the_leaving_atom": 93}, {"atoms": "Si2–F4", "group": "F", "length_ang": 1.621, "bond_order": 0.61, "charge": -0.59, "hydrogen_bonds_accepted": 0, "angle_from_the_leaving_atom": 121}, {"atoms": "Si2–O10", "group": "O(S)", "length_ang": 1.844, "bond_order": 0.45, "charge": -0.93, "hydrogen_bonds_accepted": 0, "angle_from_the_leaving_atom": 87}]}, {"point": "saddle 2", "what": "Between the two ends of its descents, H20 moves from O12 to O5.", "unstable_mode_per_cm": "225i", "that_mode_mostly_changes": ["O12–H20", "O5–H20"], "free_energy_at_25_C_kJ_per_mol": {"ωB97M-V": 59.8, "PBE0-D3(BJ)": 60.3, "r²SCAN-D4": 53.7, "LC-ωPBE-D3(BJ)": 58.4, "ωB97M-V in C-PCM": 63.6}, "energy_without_thermal_terms_by_ωB97M-V_kJ_per_mol": -2.1, "note": "By ωB97M-V, with the thermal terms, it lies under a neighbouring minimum, and so is no barrier from that side.", "centre": "Si2", "centre's_charge": 2.03, "centre's_neighbours": [{"atoms": "Si2–O5", "group": "OH(Si), which leaves", "length_ang": 1.814, "bond_order": 0.47, "charge": -0.89, "hydrogen_bonds_accepted": 0}, {"atoms": "Si2–F1", "group": "F", "length_ang": 1.631, "bond_order": 0.6, "charge": -0.58, "hydrogen_bonds_accepted": 0, "angle_from_the_leaving_atom": 86}, {"atoms": "Si2–F3", "group": "F", "length_ang": 1.657, "bond_order": 0.57, "charge": -0.62, "hydrogen_bonds_accepted": 0, "angle_from_the_leaving_atom": 177}, {"atoms": "Si2–F4", "group": "F", "length_ang": 1.62, "bond_order": 0.61, "charge": -0.59, "hydrogen_bonds_accepted": 0, "angle_from_the_leaving_atom": 89}, {"atoms": "Si2–O10", "group": "O(S)", "length_ang": 1.677, "bond_order": 0.64, "charge": -0.95, "hydrogen_bonds_accepted": 0, "angle_from_the_leaving_atom": 87}], "other_changing_bonds": [{"atoms": "O5–H20", "length_ang": 1.146, "bond_order": 0.47}, {"atoms": "O12–H20", "length_ang": 1.278, "bond_order": 0.35}]}, {"point": "intermediate 2", "what": "an adduct", "molecules": "Si₂H₄SO₅F₃⁻ + H₃O⁺ + 2 H₂O", "free_energy_at_25_C_kJ_per_mol": {"ωB97M-V": 61.4, "PBE0-D3(BJ)": 63.5, "r²SCAN-D4": 58.2, "LC-ωPBE-D3(BJ)": 61.8, "ωB97M-V in C-PCM": 64.5}, "energy_without_thermal_terms_by_ωB97M-V_kJ_per_mol": -5.3, "centre": "Si2", "centre's_charge": 2.04, "centre's_neighbours": [{"atoms": "Si2–O5", "group": "OH(Si), which leaves", "length_ang": 1.871, "bond_order": 0.41, "charge": -0.84, "hydrogen_bonds_accepted": 0}, {"atoms": "Si2–F1", "group": "F", "length_ang": 1.646, "bond_order": 0.58, "charge": -0.61, "hydrogen_bonds_accepted": 0, "angle_from_the_leaving_atom": 178}, {"atoms": "Si2–F3", "group": "F", "length_ang": 1.62, "bond_order": 0.61, "charge": -0.57, "hydrogen_bonds_accepted": 0, "angle_from_the_leaving_atom": 85}, {"atoms": "Si2–F4", "group": "F", "length_ang": 1.613, "bond_order": 0.62, "charge": -0.58, "hydrogen_bonds_accepted": 0, "angle_from_the_leaving_atom": 87}, {"atoms": "Si2–O10", "group": "O(S)", "length_ang": 1.667, "bond_order": 0.65, "charge": -0.96, "hydrogen_bonds_accepted": 0, "angle_from_the_leaving_atom": 86}]}, {"point": "saddle 3", "what": "Between the two ends of its descents, Si2–O5 breaks.", "unstable_mode_per_cm": "136i", "that_mode_mostly_changes": ["Si2–O5"], "free_energy_at_25_C_kJ_per_mol": {"ωB97M-V": 65.6, "PBE0-D3(BJ)": 68.4, "r²SCAN-D4": 62.9, "LC-ωPBE-D3(BJ)": 69.8, "ωB97M-V in C-PCM": 67.0}, "energy_without_thermal_terms_by_ωB97M-V_kJ_per_mol": 3.5, "centre": "Si2", "centre's_charge": 2.08, "centre's_neighbours": [{"atoms": "Si2–O5", "group": "OH(Si), which leaves", "length_ang": 2.31, "bond_order": 0.2, "charge": -0.86, "hydrogen_bonds_accepted": 0}, {"atoms": "Si2–F1", "group": "F", "length_ang": 1.613, "bond_order": 0.62, "charge": -0.59, "hydrogen_bonds_accepted": 0, "angle_from_the_leaving_atom": 179}, {"atoms": "Si2–F3", "group": "F", "length_ang": 1.591, "bond_order": 0.65, "charge": -0.56, "hydrogen_bonds_accepted": 0, "angle_from_the_leaving_atom": 80}, {"atoms": "Si2–F4", "group": "F", "length_ang": 1.588, "bond_order": 0.66, "charge": -0.56, "hydrogen_bonds_accepted": 0, "angle_from_the_leaving_atom": 80}, {"atoms": "Si2–O10", "group": "O(S)", "length_ang": 1.628, "bond_order": 0.71, "charge": -0.96, "hydrogen_bonds_accepted": 0, "angle_from_the_leaving_atom": 79}], "other_imaginary_modes_counted_as_real_per_cm": ["39i"]}, {"point": "the products' complex", "molecules": "SiH₂SO₅F₃⁻ + SiH₄O + H₃O⁺ + H₂O", "free_energy_at_25_C_kJ_per_mol": {"ωB97M-V": 55.0, "PBE0-D3(BJ)": 56.3, "r²SCAN-D4": 51.4, "LC-ωPBE-D3(BJ)": 56.0, "ωB97M-V in C-PCM": 59.2}, "energy_without_thermal_terms_by_ωB97M-V_kJ_per_mol": -11.2, "centre": "Si2", "centre's_charge": 2.05, "centre's_neighbours": [{"atoms": "Si2–O5", "group": "OH(Si), which leaves", "length_ang": 4.117, "bond_order": 0, "charge": -0.89, "hydrogen_bonds_accepted": 1}, {"atoms": "Si2–F1", "group": "F", "length_ang": 1.613, "bond_order": 0.62, "charge": -0.59, "hydrogen_bonds_accepted": 0}, {"atoms": "Si2–F3", "group": "F", "length_ang": 1.646, "bond_order": 0.58, "charge": -0.61, "hydrogen_bonds_accepted": 0}, {"atoms": "Si2–F4", "group": "F", "length_ang": 1.615, "bond_order": 0.62, "charge": -0.59, "hydrogen_bonds_accepted": 0}, {"atoms": "Si2–O11", "group": "O(S)", "length_ang": 1.669, "bond_order": 0.65, "charge": -0.96, "hydrogen_bonds_accepted": 0}, {"atoms": "Si2–O13", "group": "OH₂", "length_ang": 1.882, "bond_order": 0.41, "charge": -0.69, "hydrogen_bonds_accepted": 0}]}], "barrier": {"at_25_C_kJ_per_mol": {"ωB97M-V": 65.6, "PBE0-D3(BJ)": 68.4, "r²SCAN-D4": 62.9, "LC-ωPBE-D3(BJ)": 69.8, "ωB97M-V in C-PCM": 67.0}, "range_over_the_methods_kJ_per_mol": 6.9, "that_range_as_percent_of_ωB97M-V's_barrier": 11, "by_ωB97M-V_it_runs": "from the separate reactants to saddle 3", "its_parts_by_ωB97M-V_kJ_per_mol": {"energy_in_a_vacuum": -29.7, "the_continuum": 33.2, "zero_point_energy": 6.0, "thermal_enthalpy": -0.3, "minus_T_times_entropy": 56.5}, "the_same_rise_by_the_structures'_B3LYP-D4_kJ_per_mol": 60.3}, "rates": [{"celsius": 25, "barrier_by_ωB97M-V_kJ_per_mol": 65.6, "log10_of_the_rate_per_second_with_1_mol_per_L_of_etchant_with_its_parts_together": {"ωB97M-V": 1.3, "PBE0-D3(BJ)": 0.8, "r²SCAN-D4": 1.8, "LC-ωPBE-D3(BJ)": 0.6, "ωB97M-V in C-PCM": 1.1}}, {"celsius": 80, "barrier_by_ωB97M-V_kJ_per_mol": 76.2, "log10_of_the_rate_per_second_with_1_mol_per_L_of_etchant_with_its_parts_together": {"ωB97M-V": 1.6, "PBE0-D3(BJ)": 1.2, "r²SCAN-D4": 2.0, "LC-ωPBE-D3(BJ)": 1.0, "ωB97M-V in C-PCM": 1.4}}, {"celsius": 160, "barrier_by_ωB97M-V_kJ_per_mol": 91.4, "log10_of_the_rate_per_second_with_1_mol_per_L_of_etchant_with_its_parts_together": {"ωB97M-V": 1.9, "PBE0-D3(BJ)": 1.6, "r²SCAN-D4": 2.3, "LC-ωPBE-D3(BJ)": 1.4, "ωB97M-V in C-PCM": 1.8}}], "another_path": {"mechanism": "associative: the centre takes a new group, and the bond breaks afterwards", "points": ["the reactants' complex", "saddle 1", "intermediate 1", {"point": "saddle 4", "what": "Between the two ends of its descents, Si2–O13 forms.", "unstable_mode_per_cm": "50i", "that_mode_mostly_changes": ["Si2–O13"], "free_energy_at_25_C_kJ_per_mol": {"ωB97M-V": 57.5, "PBE0-D3(BJ)": 64.8, "r²SCAN-D4": 57.8, "LC-ωPBE-D3(BJ)": 59.4, "ωB97M-V in C-PCM": 58.8}, "energy_without_thermal_terms_by_ωB97M-V_kJ_per_mol": -8.9, "centre": "Si2", "centre's_charge": 2.0, "centre's_neighbours": [{"atoms": "Si2–O5", "group": "O(Si), which leaves", "length_ang": 1.682, "bond_order": 0.64, "charge": -0.99, "hydrogen_bonds_accepted": 1}, {"atoms": "Si2–F1", "group": "F", "length_ang": 1.667, "bond_order": 0.55, "charge": -0.61, "hydrogen_bonds_accepted": 0, "angle_from_the_leaving_atom": 91}, {"atoms": "Si2–F3", "group": "F", "length_ang": 1.619, "bond_order": 0.6, "charge": -0.6, "hydrogen_bonds_accepted": 0, "angle_from_the_leaving_atom": 107}, {"atoms": "Si2–F4", "group": "F", "length_ang": 1.631, "bond_order": 0.59, "charge": -0.59, "hydrogen_bonds_accepted": 0, "angle_from_the_leaving_atom": 148}, {"atoms": "Si2–O10", "group": "O(S)", "length_ang": 1.84, "bond_order": 0.46, "charge": -0.93, "hydrogen_bonds_accepted": 0, "angle_from_the_leaving_atom": 88}, {"atoms": "Si2–O13", "group": "OH₂", "length_ang": 2.776, "bond_order": 0.07, "charge": -0.68, "hydrogen_bonds_accepted": 1, "angle_from_the_leaving_atom": 76}]}, {"point": "intermediate 3", "what": "an adduct", "molecules": "Si₂H₆SO₆F₃⁻ + H₃O⁺ + H₂O", "free_energy_at_25_C_kJ_per_mol": {"ωB97M-V": 45.0, "PBE0-D3(BJ)": 54.6, "r²SCAN-D4": 45.7, "LC-ωPBE-D3(BJ)": 47.0, "ωB97M-V in C-PCM": 48.9}, "energy_without_thermal_terms_by_ωB97M-V_kJ_per_mol": -29.4, "centre": "Si2", "centre's_charge": 1.94, "centre's_neighbours": [{"atoms": "Si2–O5", "group": "O(Si), which leaves", "length_ang": 1.726, "bond_order": 0.57, "charge": -0.98, "hydrogen_bonds_accepted": 1}, {"atoms": "Si2–F1", "group": "F", "length_ang": 1.667, "bond_order": 0.54, "charge": -0.63, "hydrogen_bonds_accepted": 0, "angle_from_the_leaving_atom": 95}, {"atoms": "Si2–F3", "group": "F", "length_ang": 1.702, "bond_order": 0.49, "charge": -0.59, "hydrogen_bonds_accepted": 1, "angle_from_the_leaving_atom": 93}, {"atoms": "Si2–F4", "group": "F", "length_ang": 1.666, "bond_order": 0.54, "charge": -0.62, "hydrogen_bonds_accepted": 0, "angle_from_the_leaving_atom": 95}, {"atoms": "Si2–O7", "group": "O(S)", "length_ang": 1.874, "bond_order": 0.43, "charge": -0.93, "hydrogen_bonds_accepted": 0, "angle_from_the_leaving_atom": 91}, {"atoms": "Si2–O14", "group": "OH₂", "length_ang": 1.884, "bond_order": 0.41, "charge": -0.67, "hydrogen_bonds_accepted": 0, "angle_from_the_leaving_atom": 175}]}, {"point": "saddle 5", "what": "Between the two ends of its descents, H19 moves from O13 to O5.", "unstable_mode_per_cm": "514i", "that_mode_mostly_changes": ["O13–H19", "O5–H19"], "free_energy_at_25_C_kJ_per_mol": {"ωB97M-V": 46.2, "PBE0-D3(BJ)": 51.9, "r²SCAN-D4": 41.7, "LC-ωPBE-D3(BJ)": 43.5, "ωB97M-V in C-PCM": 48.4}, "energy_without_thermal_terms_by_ωB97M-V_kJ_per_mol": -23.2, "centre": "Si2", "centre's_charge": 1.95, "centre's_neighbours": [{"atoms": "Si2–O5", "group": "OH(Si), which leaves", "length_ang": 1.785, "bond_order": 0.49, "charge": -0.9, "hydrogen_bonds_accepted": 0}, {"atoms": "Si2–F1", "group": "F", "length_ang": 1.654, "bond_order": 0.56, "charge": -0.62, "hydrogen_bonds_accepted": 0, "angle_from_the_leaving_atom": 93}, {"atoms": "Si2–F3", "group": "F", "length_ang": 1.667, "bond_order": 0.53, "charge": -0.61, "hydrogen_bonds_accepted": 0, "angle_from_the_leaving_atom": 91}, {"atoms": "Si2–F4", "group": "F", "length_ang": 1.715, "bond_order": 0.49, "charge": -0.58, "hydrogen_bonds_accepted": 1, "angle_from_the_leaving_atom": 174}, {"atoms": "Si2–O7", "group": "O(S)", "length_ang": 1.79, "bond_order": 0.5, "charge": -0.95, "hydrogen_bonds_accepted": 0, "angle_from_the_leaving_atom": 89}, {"atoms": "Si2–O14", "group": "OH₂", "length_ang": 1.889, "bond_order": 0.4, "charge": -0.69, "hydrogen_bonds_accepted": 0, "angle_from_the_leaving_atom": 87}], "other_changing_bonds": [{"atoms": "O5–H19", "length_ang": 1.204, "bond_order": 0.41}, {"atoms": "O13–H19", "length_ang": 1.214, "bond_order": 0.41}]}, {"point": "intermediate 4", "what": "an adduct", "molecules": "Si₂H₆SO₆F₃⁻ + H₃O⁺ + H₂O", "free_energy_at_25_C_kJ_per_mol": {"ωB97M-V": 43.7, "PBE0-D3(BJ)": 51.9, "r²SCAN-D4": 45.7, "LC-ωPBE-D3(BJ)": 41.6, "ωB97M-V in C-PCM": 52.5}, "energy_without_thermal_terms_by_ωB97M-V_kJ_per_mol": -31.6, "centre": "Si2", "centre's_charge": 1.96, "centre's_neighbours": [{"atoms": "Si2–O5", "group": "OH(Si), which leaves", "length_ang": 1.876, "bond_order": 0.4, "charge": -0.83, "hydrogen_bonds_accepted": 0}, {"atoms": "Si2–F1", "group": "F", "length_ang": 1.653, "bond_order": 0.56, "charge": -0.62, "hydrogen_bonds_accepted": 0, "angle_from_the_leaving_atom": 175}, {"atoms": "Si2–F3", "group": "F", "length_ang": 1.657, "bond_order": 0.56, "charge": -0.62, "hydrogen_bonds_accepted": 0, "angle_from_the_leaving_atom": 90}, {"atoms": "Si2–F4", "group": "F", "length_ang": 1.673, "bond_order": 0.52, "charge": -0.62, "hydrogen_bonds_accepted": 0, "angle_from_the_leaving_atom": 86}, {"atoms": "Si2–O11", "group": "O(S)", "length_ang": 1.773, "bond_order": 0.52, "charge": -0.95, "hydrogen_bonds_accepted": 0, "angle_from_the_leaving_atom": 88}, {"atoms": "Si2–O13", "group": "OH₂", "length_ang": 1.882, "bond_order": 0.4, "charge": -0.68, "hydrogen_bonds_accepted": 0, "angle_from_the_leaving_atom": 87}]}, {"point": "saddle 6", "what": "Between the two ends of its descents, H24 moves from O14 to O13.", "unstable_mode_per_cm": "487i", "that_mode_mostly_changes": ["O13–H24", "O14–H24"], "free_energy_at_25_C_kJ_per_mol": {"ωB97M-V": 56.8, "PBE0-D3(BJ)": 66.1, "r²SCAN-D4": 56.0, "LC-ωPBE-D3(BJ)": 56.6, "ωB97M-V in C-PCM": 58.1}, "energy_without_thermal_terms_by_ωB97M-V_kJ_per_mol": -13.6, "note": "By ωB97M-V, with the thermal terms, it lies under a neighbouring minimum, and so is no barrier from that side.", "centre": "Si2", "centre's_charge": 1.96, "centre's_neighbours": [{"atoms": "Si2–O5", "group": "OH(Si), which leaves", "length_ang": 1.862, "bond_order": 0.41, "charge": -0.83, "hydrogen_bonds_accepted": 0}, {"atoms": "Si2–F1", "group": "F", "length_ang": 1.667, "bond_order": 0.53, "charge": -0.61, "hydrogen_bonds_accepted": 0, "angle_from_the_leaving_atom": 87}, {"atoms": "Si2–F3", "group": "F", "length_ang": 1.656, "bond_order": 0.55, "charge": -0.62, "hydrogen_bonds_accepted": 0, "angle_from_the_leaving_atom": 90}, {"atoms": "Si2–F4", "group": "F", "length_ang": 1.657, "bond_order": 0.56, "charge": -0.62, "hydrogen_bonds_accepted": 0, "angle_from_the_leaving_atom": 175}, {"atoms": "Si2–O10", "group": "O(S)", "length_ang": 1.822, "bond_order": 0.46, "charge": -0.93, "hydrogen_bonds_accepted": 0, "angle_from_the_leaving_atom": 84}, {"atoms": "Si2–O14", "group": "OH₂", "length_ang": 1.843, "bond_order": 0.45, "charge": -0.74, "hydrogen_bonds_accepted": 1, "angle_from_the_leaving_atom": 87}], "other_changing_bonds": [{"atoms": "O13–H24", "length_ang": 1.225, "bond_order": 0.4}, {"atoms": "O14–H24", "length_ang": 1.195, "bond_order": 0.43}]}, {"point": "intermediate 5", "what": "an adduct", "molecules": "Si₂H₆SO₆F₃⁻ + H₃O⁺ + H₂O", "free_energy_at_25_C_kJ_per_mol": {"ωB97M-V": 63.5, "PBE0-D3(BJ)": 73.1, "r²SCAN-D4": 63.9, "LC-ωPBE-D3(BJ)": 63.8, "ωB97M-V in C-PCM": 70.6}, "energy_without_thermal_terms_by_ωB97M-V_kJ_per_mol": -14.5, "centre": "Si2", "centre's_charge": 1.95, "centre's_neighbours": [{"atoms": "Si2–O5", "group": "OH(Si), which leaves", "length_ang": 1.89, "bond_order": 0.39, "charge": -0.82, "hydrogen_bonds_accepted": 0}, {"atoms": "Si2–F1", "group": "F", "length_ang": 1.671, "bond_order": 0.53, "charge": -0.61, "hydrogen_bonds_accepted": 0, "angle_from_the_leaving_atom": 87}, {"atoms": "Si2–F3", "group": "F", "length_ang": 1.662, "bond_order": 0.55, "charge": -0.62, "hydrogen_bonds_accepted": 0, "angle_from_the_leaving_atom": 88}, {"atoms": "Si2–F4", "group": "F", "length_ang": 1.662, "bond_order": 0.55, "charge": -0.62, "hydrogen_bonds_accepted": 0, "angle_from_the_leaving_atom": 177}, {"atoms": "Si2–O10", "group": "O(S)", "length_ang": 1.833, "bond_order": 0.45, "charge": -0.93, "hydrogen_bonds_accepted": 0, "angle_from_the_leaving_atom": 84}, {"atoms": "Si2–O14", "group": "OH", "length_ang": 1.797, "bond_order": 0.5, "charge": -0.8, "hydrogen_bonds_accepted": 2, "angle_from_the_leaving_atom": 88}]}, {"point": "saddle 7", "what": "Between the two ends of its descents, Si2–O5 breaks.", "unstable_mode_per_cm": "60i", "that_mode_mostly_changes": ["Si2–O5"], "free_energy_at_25_C_kJ_per_mol": {"ωB97M-V": 66.0, "PBE0-D3(BJ)": 76.4, "r²SCAN-D4": 67.8, "LC-ωPBE-D3(BJ)": 69.0, "ωB97M-V in C-PCM": 66.6}, "energy_without_thermal_terms_by_ωB97M-V_kJ_per_mol": 1.6, "centre": "Si2", "centre's_charge": 2.01, "centre's_neighbours": [{"atoms": "Si2–O5", "group": "OH(Si), which leaves", "length_ang": 2.898, "bond_order": 0.05, "charge": -0.89, "hydrogen_bonds_accepted": 0}, {"atoms": "Si2–F1", "group": "F", "length_ang": 1.641, "bond_order": 0.58, "charge": -0.59, "hydrogen_bonds_accepted": 0, "angle_from_the_leaving_atom": 69}, {"atoms": "Si2–F3", "group": "F", "length_ang": 1.618, "bond_order": 0.61, "charge": -0.59, "hydrogen_bonds_accepted": 0, "angle_from_the_leaving_atom": 173}, {"atoms": "Si2–F4", "group": "F", "length_ang": 1.659, "bond_order": 0.56, "charge": -0.62, "hydrogen_bonds_accepted": 0, "angle_from_the_leaving_atom": 87}, {"atoms": "Si2–O7", "group": "O(S)", "length_ang": 1.835, "bond_order": 0.46, "charge": -0.92, "hydrogen_bonds_accepted": 0, "angle_from_the_leaving_atom": 83}, {"atoms": "Si2–O14", "group": "OH", "length_ang": 1.674, "bond_order": 0.66, "charge": -0.84, "hydrogen_bonds_accepted": 1, "angle_from_the_leaving_atom": 74}]}, "the products' complex"], "barrier_at_25_C_kJ_per_mol": {"ωB97M-V": 66.0, "PBE0-D3(BJ)": 76.4, "r²SCAN-D4": 67.8, "LC-ωPBE-D3(BJ)": 69.0, "ωB97M-V in C-PCM": 70.6}}, "other_minima": [{"point": "intermediate 6", "what": "an adduct", "molecules": "Si₂H₅O₂F₃ + HSO₄⁻ + H₃O⁺ + H₂O", "free_energy_at_25_C_kJ_per_mol": {"ωB97M-V": 42.1, "PBE0-D3(BJ)": 44.2, "r²SCAN-D4": 42.2, "LC-ωPBE-D3(BJ)": 42.1, "ωB97M-V in C-PCM": 49.2}, "energy_without_thermal_terms_by_ωB97M-V_kJ_per_mol": -32.9, "centre": "Si2", "centre's_charge": 2.04, "centre's_neighbours": [{"atoms": "Si2–O5", "group": "O(Si), which leaves", "length_ang": 1.661, "bond_order": 0.67, "charge": -1.0, "hydrogen_bonds_accepted": 1}, {"atoms": "Si2–F1", "group": "F", "length_ang": 1.62, "bond_order": 0.61, "charge": -0.59, "hydrogen_bonds_accepted": 0, "angle_from_the_leaving_atom": 118}, {"atoms": "Si2–F3", "group": "F", "length_ang": 1.62, "bond_order": 0.61, "charge": -0.59, "hydrogen_bonds_accepted": 0, "angle_from_the_leaving_atom": 118}, {"atoms": "Si2–F4", "group": "F", "length_ang": 1.669, "bond_order": 0.55, "charge": -0.61, "hydrogen_bonds_accepted": 0, "angle_from_the_leaving_atom": 94}, {"atoms": "Si2–O14", "group": "OH₂", "length_ang": 1.845, "bond_order": 0.44, "charge": -0.7, "hydrogen_bonds_accepted": 0, "angle_from_the_leaving_atom": 92}]}], "ways_into_side_wells": [{"from": "the reactants' complex", "to": "intermediate 6", "point": "saddle 8", "what": "Between the two ends of its descents, Si2–O14 forms and H19 moves from O13 to O12.", "unstable_mode_per_cm": "130i", "that_mode_mostly_changes": ["Si2–O14"], "free_energy_at_25_C_kJ_per_mol": {"ωB97M-V": 48.1, "PBE0-D3(BJ)": 51.1, "r²SCAN-D4": 47.6, "LC-ωPBE-D3(BJ)": 48.9, "ωB97M-V in C-PCM": 50.0}, "energy_without_thermal_terms_by_ωB97M-V_kJ_per_mol": -15.4, "centre": "Si2", "centre's_charge": 2.07, "centre's_neighbours": [{"atoms": "Si2–O5", "group": "O(Si), which leaves", "length_ang": 1.597, "bond_order": 0.76, "charge": -1.02, "hydrogen_bonds_accepted": 0}, {"atoms": "Si2–F1", "group": "F", "length_ang": 1.602, "bond_order": 0.63, "charge": -0.58, "hydrogen_bonds_accepted": 0, "angle_from_the_leaving_atom": 119}, {"atoms": "Si2–F3", "group": "F", "length_ang": 1.633, "bond_order": 0.59, "charge": -0.61, "hydrogen_bonds_accepted": 0, "angle_from_the_leaving_atom": 100}, {"atoms": "Si2–F4", "group": "F", "length_ang": 1.604, "bond_order": 0.63, "charge": -0.58, "hydrogen_bonds_accepted": 0, "angle_from_the_leaving_atom": 119}, {"atoms": "Si2–O14", "group": "OH₂", "length_ang": 2.163, "bond_order": 0.26, "charge": -0.69, "hydrogen_bonds_accepted": 1, "angle_from_the_leaving_atom": 87}], "other_changing_bonds": [{"atoms": "O12–H19", "length_ang": 1.089, "bond_order": 0.55}, {"atoms": "O13–H19", "length_ang": 1.374, "bond_order": 0.28}]}], "net_reaction": {"about": "That bond's reaction with the neutral reagent, between separate molecules in the continuum with no explicit water, each at 1 mol/L but for water, which is pure. Against eight measured equilibria, ωB97M-V's net reactions are 28 kJ/mol (109%) too favourable for the four in which HF replaces a borate's OH, and 6 (47%) off on average for the rest.", "smiles": "F[Si](F)(F)O[SiH3] + O=S(=O)(O)O >> O=S(=O)(O)O[Si](F)(F)F + O[SiH3]", "free_energy_at_25_C_kJ_per_mol": {"ωB97M-V": 51.1, "PBE0-D3(BJ)": 51.5, "r²SCAN-D4": 49.2, "LC-ωPBE-D3(BJ)": 52.9, "CCSD(T)": 52.2, "ωB97M-V in C-PCM": 50.3}, "energy_without_thermal_terms_by_ωB97M-V_kJ_per_mol": 49.7}, "other_saddles_or_held_points": {"about": "These are the structures' own B3LYP-D4 energies, with no thermal terms, above the reactants' complex. None is on the paths above.", "list": [{"between": ["intermediate 6", "intermediate 3"], "is_a_saddle": true, "energy_kJ_per_mol": 25.1, "changing_bonds_ang": ["Si–O 3.03"]}, {"between": ["the products' complex", "intermediate 4"], "is_a_saddle": true, "energy_kJ_per_mol": 35.3, "changing_bonds_ang": ["Si–O 2.71"]}, {"between": ["the reactants' complex", "intermediate 3"], "is_a_saddle": true, "energy_kJ_per_mol": 37.4, "changing_bonds_ang": ["Si–O 2.40", "Si–O 2.00"]}]}, "starts_in_the_search": 9124, "series": ["Si–OSiH₃, with OH or F on the centre, in which what changes is the number of F groups on the centre", "Si–OSiH₃, with F or OSiH₃ on the centre, in which what changes is the number of OSiH₃ groups on the centre", "SiF₃ bound to another Si through O, in which what changes is the group that leaves", "Si–OSiH₃, with F or CH₃ on the centre, in which what changes is the number of CH₃ groups on the centre", "SiF₃ bound to SiH₃ through a bridge, in which what changes is the bridge", "SiF₃–OSiH₃ with each etchant"], "structures_ang": {"the separate cluster": ["F -0.840 -1.371 2.127", "Si -1.008 -0.107 1.184", "F -0.867 1.173 2.108", "F -2.503 -0.129 0.655", "O 0.038 -0.112 0.014", "Si 1.081 0.096 -1.262", "H 1.416 1.532 -1.351", "H 0.395 -0.367 -2.486", "H 2.287 -0.714 -0.989"], "the reactants' complex": ["F 3.375 -0.672 -0.281", "Si 1.907 -1.113 0.164", "F 1.055 -0.976 -1.165", "F 2.056 -2.649 0.527", "O 1.447 -0.194 1.352", "Si 0.850 0.396 2.782", "O -1.697 0.047 0.944", "S -1.952 -1.395 0.761", "O -0.719 -2.167 0.729", "O -2.636 -1.541 -0.680", "O -2.962 -1.907 1.664", "O 1.559 2.485 -0.807", "O -1.313 -0.247 -2.683", "O -0.844 1.626 -0.921", "H 0.176 1.681 2.511", "H 2.018 0.618 3.666", "H -0.061 -0.589 3.396", "H -1.109 1.050 -0.128", "H 1.999 2.430 0.057", "H 2.171 2.065 -1.434", "H -1.887 -0.064 -3.445", "H -2.094 -1.123 -1.406", "H -0.531 -0.699 -3.040", "H 0.138 1.920 -0.844", "H -0.948 1.016 -1.719"], "saddle 1": ["F 3.080 -0.847 -0.316", "Si 1.599 -1.248 0.238", "F 0.865 -1.177 -1.183", "F 1.985 -2.708 0.764", "O 1.381 -0.053 1.286", "Si 0.831 0.520 2.744", "O -1.715 0.022 0.874", "S -1.723 -1.436 0.728", "O -0.359 -1.996 0.856", "O -2.215 -1.755 -0.742", "O -2.662 -2.123 1.577", "O 1.542 2.378 -0.613", "O -1.337 -0.132 -2.693", "O -0.899 1.751 -0.932", "H 0.141 1.802 2.498", "H 2.022 0.747 3.595", "H -0.063 -0.460 3.393", "H -1.173 1.167 -0.161", "H 1.926 1.773 0.045", "H 2.073 2.251 -1.416", "H -2.018 0.016 -3.371", "H -1.822 -1.159 -1.450", "H -0.560 -0.476 -3.166", "H 0.105 1.992 -0.821", "H -1.003 1.149 -1.735"], "intermediate 1": ["F 2.156 2.146 0.782", "Si 1.960 0.550 0.581", "F 3.595 0.344 0.277", "F 2.047 -0.393 1.896", "O 1.510 -0.065 -0.885", "Si 2.436 -0.595 -2.176", "O -1.924 1.590 1.723", "S -0.661 1.003 2.162", "O -0.937 -0.411 2.716", "O 0.161 0.791 0.907", "O 0.042 1.729 3.180", "O -1.173 -0.655 -1.327", "O -2.668 1.258 -0.757", "O -1.837 -1.989 0.998", "H 3.252 -1.763 -1.782", "H 1.457 -0.989 -3.214", "H 3.295 0.500 -2.677", "H -2.415 1.445 0.206", "H -1.321 -1.086 1.987", "H -0.228 -0.401 -1.182", "H -1.234 -1.037 -2.218", "H -2.044 0.465 -1.083", "H -2.460 2.054 -1.280", "H -1.615 -1.643 0.100", "H -1.393 -2.849 1.067"], "saddle 2": ["F 2.869 -1.627 -0.490", "Si 1.502 -0.809 -0.842", "F 1.360 -1.634 -2.272", "F 1.530 0.622 -1.600", "O 1.756 0.066 0.727", "Si 2.882 -0.262 1.949", "O -1.022 -3.336 -1.135", "S -1.293 -1.945 -0.863", "O -2.288 -1.706 0.175", "O 0.023 -1.306 -0.226", "O -1.565 -1.161 -2.083", "O 0.143 1.799 1.243", "O -2.199 1.297 -1.840", "O -2.387 1.031 0.682", "H 4.248 -0.005 1.450", "H 2.729 -1.662 2.396", "H 2.535 0.679 3.035", "H -2.334 1.349 -0.817", "H -2.481 0.048 0.706", "H 0.983 0.882 0.952", "H 0.300 2.577 0.683", "H -1.444 1.870 -2.076", "H -1.924 0.317 -2.014", "H -0.795 1.515 1.071", "H -3.127 1.401 1.189"], "intermediate 2": ["F 2.752 -0.718 1.738", "Si 1.955 -0.422 0.328", "F 3.269 0.224 -0.365", "F 1.602 -1.979 0.096", "O 1.118 -0.084 -1.311", "Si 1.706 0.719 -2.700", "O -0.999 1.589 2.180", "S 0.160 0.725 2.449", "O -0.219 -0.622 2.854", "O 0.788 0.574 0.981", "O 1.146 1.356 3.295", "O -1.372 -0.611 -1.083", "O -2.202 1.559 -0.081", "O -1.560 -2.212 0.974", "H 2.833 -0.062 -3.242", "H 0.552 0.731 -3.621", "H 2.114 2.084 -2.318", "H -1.739 1.581 0.836", "H -1.144 -1.700 1.702", "H 0.113 -0.319 -1.292", "H -1.824 -0.961 -1.869", "H -3.166 1.536 0.069", "H -1.922 0.672 -0.549", "H -1.490 -1.287 -0.336", "H -2.472 -2.374 1.263"], "saddle 3": ["F 1.592 -3.102 -0.129", "Si 0.341 -2.131 0.177", "F -0.020 -1.707 -1.314", "F -0.658 -3.182 0.824", "O -1.482 -0.771 0.586", "Si -2.925 -0.775 -0.260", "O 3.236 -1.178 2.156", "S 2.443 -0.313 1.317", "O 2.918 -0.209 -0.058", "O 0.981 -1.034 1.196", "O 2.090 0.964 1.917", "O 1.627 1.105 -2.083", "O -0.341 2.309 -1.174", "O -0.499 1.640 1.297", "H -3.110 -2.160 -0.740", "H -4.030 -0.376 0.642", "H -2.848 0.171 -1.400", "H -1.148 2.003 -1.627", "H -0.946 2.245 1.910", "H 1.352 0.409 -2.702", "H 2.107 0.638 -1.356", "H 0.495 1.763 -1.572", "H -1.159 0.103 0.937", "H 0.419 1.508 1.635", "H -0.435 2.079 -0.178"], "the products' complex": ["F -1.278 -2.034 3.338", "Si -1.054 -0.842 2.274", "F -2.507 -0.145 2.608", "F -0.214 0.447 2.764", "O 0.628 1.853 -0.344", "Si 1.055 3.015 -1.458", "O -1.756 -0.820 -1.689", "S -2.269 -0.305 -0.413", "O -1.983 1.114 -0.221", "O -3.639 -0.679 -0.161", "O -1.340 -1.070 0.646", "O 1.802 -0.515 -0.089", "O 0.582 -1.689 1.889", "O 0.644 -1.645 -2.027", "H 0.461 4.325 -1.096", "H 2.532 3.089 -1.415", "H 0.599 2.632 -2.817", "H -0.324 -1.334 -1.899", "H -0.332 1.621 -0.270", "H 1.452 0.421 -0.151", "H 1.134 -1.259 1.155", "H 1.172 -1.878 2.640", "H 2.772 -0.464 -0.088", "H 0.664 -2.615 -1.926", "H 1.200 -1.224 -1.251"], "saddle 4": ["F -2.712 -0.097 -1.739", "Si -1.380 -0.938 -1.192", "F -2.078 -2.397 -1.116", "F -0.715 -0.866 -2.680", "O -1.526 -0.245 0.333", "Si -2.685 0.795 0.948", "O 2.294 -2.168 0.477", "S 0.854 -2.148 0.571", "O 0.500 -1.087 1.677", "O 0.286 -1.546 -0.701", "O 0.220 -3.397 0.890", "O 3.488 0.331 0.067", "O -0.081 1.503 -1.438", "O 1.502 1.774 0.542", "H -2.655 2.086 0.227", "H -2.298 0.997 2.362", "H -4.029 0.183 0.872", "H 0.859 1.678 -0.259", "H -0.355 -0.638 1.379", "H 4.216 0.476 0.693", "H 2.358 1.178 0.360", "H 0.393 1.473 -2.285", "H -0.698 2.250 -1.520", "H 3.193 -0.596 0.209", "H 1.050 1.400 1.321"], "intermediate 3": ["F -0.019 1.840 -1.705", "Si 0.426 0.372 -1.054", "F 0.624 -1.188 -0.402", "F 1.248 -0.069 -2.435", "O 1.821 0.983 -0.242", "Si 3.404 1.043 -0.744", "O -0.651 0.788 0.422", "S -0.469 1.140 1.876", "O -1.426 2.127 2.289", "O -0.475 -0.080 2.678", "O 0.949 1.775 1.961", "O -2.921 -1.564 -0.196", "O -0.978 -2.255 1.331", "O -1.165 -0.316 -1.791", "H 3.538 1.870 -1.966", "H 3.927 -0.319 -1.000", "H 4.159 1.668 0.367", "H -1.659 0.321 -2.335", "H -3.564 -0.954 0.206", "H -3.445 -2.266 -0.617", "H -0.266 -2.082 0.655", "H -0.860 -1.490 1.982", "H 1.475 1.501 1.106", "H -1.843 -2.066 0.816", "H -1.830 -0.780 -1.202"], "saddle 5": ["F -0.696 1.659 -1.470", "Si 0.204 0.329 -1.074", "F 0.379 -0.181 -2.651", "F 1.672 1.210 -1.168", "O -1.233 -0.712 -0.878", "Si -1.764 -1.908 -1.947", "O 0.076 0.778 0.655", "S 0.385 0.270 2.075", "O 1.330 1.252 2.643", "O 0.988 -1.064 1.955", "O -0.880 0.255 2.803", "O 2.699 2.421 0.865", "O -2.761 -0.207 0.926", "O 1.243 -1.176 -0.599", "H -2.891 -2.556 -1.242", "H -2.237 -1.299 -3.207", "H -0.680 -2.877 -2.198", "H 1.292 -1.338 0.390", "H -1.998 -0.434 0.009", "H 3.650 2.215 0.949", "H 2.364 2.004 0.013", "H -2.206 -0.007 1.727", "H -3.272 0.598 0.731", "H 2.148 -1.196 -0.955", "H 2.186 1.962 1.649"], "intermediate 4": ["F -0.684 -2.611 1.871", "Si -0.737 -1.008 1.472", "F -2.362 -0.845 1.750", "F -0.301 -0.505 3.007", "O -0.649 0.805 0.998", "Si -0.278 2.135 1.997", "O -1.164 -1.236 -2.625", "S -1.843 -0.827 -1.378", "O -1.827 0.645 -1.222", "O -3.165 -1.402 -1.274", "O -0.936 -1.383 -0.250", "O 2.088 0.407 -0.867", "O 1.102 -1.093 1.079", "O 1.248 -0.667 -3.050", "H 1.101 1.963 2.487", "H -0.389 3.300 1.095", "H -1.255 2.220 3.098", "H 0.241 -0.889 -2.876", "H -1.105 0.963 0.097", "H 1.776 1.326 -0.799", "H 1.471 -0.509 0.349", "H 1.691 -1.008 1.848", "H 3.058 0.456 -0.813", "H 1.621 -0.212 -2.210", "H 1.296 -0.028 -3.785"], "saddle 6": ["F -1.859 2.054 0.240", "Si -1.491 0.462 0.573", "F -1.801 0.622 2.192", "F -3.003 -0.114 0.219", "O 0.261 1.022 0.865", "Si 0.784 2.641 1.052", "O -1.433 -2.413 -1.138", "S -0.824 -2.590 0.302", "O -1.699 -3.480 1.007", "O -0.826 -1.202 0.902", "O 0.553 -3.018 0.178", "O 2.116 -0.699 0.353", "O 1.263 0.300 -1.991", "O -1.016 0.192 -1.188", "H -0.008 3.256 2.131", "H 2.206 2.503 1.427", "H 0.641 3.358 -0.228", "H -1.295 -1.470 -1.449", "H 0.996 0.317 0.785", "H 2.974 -0.676 0.805", "H 1.787 -1.623 0.392", "H 1.358 -0.283 -2.764", "H 1.798 -0.104 -1.258", "H 0.105 0.270 -1.595", "H -1.588 0.674 -1.810"], "intermediate 5": ["F -1.906 2.057 0.281", "Si -1.526 0.458 0.580", "F -1.793 0.613 2.213", "F -3.054 -0.128 0.293", "O 0.246 1.044 0.880", "Si 0.754 2.666 1.045", "O -1.300 -2.332 -1.193", "S -0.815 -2.576 0.275", "O -1.749 -3.474 0.894", "O -0.836 -1.206 0.920", "O 0.561 -3.031 0.244", "O 2.108 -0.727 0.287", "O 1.304 0.214 -1.968", "O -1.071 0.200 -1.139", "H -0.033 3.286 2.124", "H 2.182 2.553 1.406", "H 0.589 3.369 -0.241", "H -1.242 -1.330 -1.399", "H 0.971 0.349 0.797", "H 3.008 -0.704 0.650", "H 1.777 -1.651 0.364", "H 1.376 -0.401 -2.721", "H 1.793 -0.198 -1.174", "H 0.296 0.256 -1.667", "H -1.641 0.693 -1.752"], "saddle 7": ["F -1.615 -1.913 1.249", "Si -0.229 -1.176 1.726", "F -0.551 -0.530 3.175", "F 0.365 -2.623 2.279", "O 0.032 -2.250 -0.952", "Si 0.898 -1.316 -2.022", "O -0.800 0.316 0.823", "S -2.170 0.814 0.422", "O -2.645 -0.176 -0.721", "O -2.013 2.075 -0.254", "O -3.102 0.752 1.512", "O 2.163 1.582 0.443", "O 0.564 2.903 -0.930", "O 1.280 -0.687 1.189", "H 2.317 -1.454 -1.634", "H 0.489 0.105 -1.966", "H 0.698 -1.816 -3.406", "H 1.457 2.130 -0.139", "H -2.734 -1.089 -0.375", "H -0.888 -2.460 -1.174", "H 2.371 2.099 1.242", "H 0.701 2.701 -1.870", "H -0.362 2.636 -0.737", "H 1.769 0.680 0.743", "H 2.004 -1.303 1.379"], "intermediate 6": ["F -1.329 -1.532 2.004", "Si -1.817 -0.329 1.035", "F -3.174 -0.390 0.152", "F -2.614 0.421 2.294", "O -0.774 0.939 0.784", "Si -0.561 2.329 1.718", "O 2.694 -0.828 1.615", "S 2.650 -1.487 0.148", "O 3.822 -2.324 0.132", "O 1.381 -2.212 0.066", "O 2.706 -0.368 -0.804", "O 0.661 1.062 -1.450", "O -1.014 -0.384 -2.828", "O -1.050 -1.310 -0.327", "H 0.568 3.036 1.078", "H -0.217 1.949 3.104", "H -1.780 3.163 1.677", "H -0.109 -1.636 -0.199", "H -1.791 0.069 -3.195", "H 0.099 0.566 -2.130", "H 1.481 0.491 -1.244", "H -0.707 -0.995 -3.519", "H -1.150 -1.019 -1.276", "H 1.914 -0.262 1.772", "H 0.109 1.051 -0.607"], "saddle 8": ["F 1.574 0.303 0.945", "Si 1.324 1.728 0.254", "F 2.896 2.161 0.178", "F 0.863 2.930 1.211", "O 0.946 1.770 -1.297", "Si 0.082 1.868 -2.698", "O -1.216 -2.835 -2.384", "S -0.707 -2.121 -1.233", "O -1.325 -0.807 -1.055", "O -0.673 -2.916 -0.007", "O 0.861 -1.854 -1.490", "O 0.035 -2.309 2.412", "O -1.012 -0.170 3.037", "O -0.720 1.131 0.636", "H 0.615 3.004 -3.482", "H 0.268 0.604 -3.445", "H -1.349 2.089 -2.394", "H -0.928 0.408 2.239", "H -0.403 -1.357 2.705", "H -1.005 0.380 0.044", "H 1.005 -2.224 2.439", "H -0.525 0.278 3.748", "H 0.999 -1.388 -2.337", "H -1.380 1.836 0.522", "H -0.224 -2.509 1.453"]}, "run_times": ["search by a learned potential (OrbMol-v2) plus a model of solvation (25 atoms): 784 s on 32 vCPUs (AMD EPYC).", "convergence of saddles, with the descents to their ends, by B3LYP-D4 in C-PCM water, in PySCF, 11 runs (25 atoms): 366 to 752 s each on 16 vCPUs (AMD EPYC, Intel Xeon).", "relaxation of the lowest candidates by B3LYP-D4 in C-PCM water, in PySCF, 11 runs (25 atoms): 59 to 654 s each on 16 vCPUs (AMD EPYC).", "vibrations by B3LYP-D4 in C-PCM water, in PySCF, 17 runs (25 atoms): 444 to 1,207 s each on 32 vCPUs (AMD EPYC, Intel Xeon).", "def2-TZVPD single points in PySCF, in four functionals in SMD water, and in ωB97M-V also in C-PCM and a vacuum, 19 runs (25 atoms): 556 to 948 s each on 8 vCPUs (AMD EPYC, Intel Xeon).", "search by a learned potential (OrbMol-v2) plus a model of solvation, 4 runs (6 to 10 atoms): 18 to 242 s each on 4 vCPUs (AMD EPYC).", "relaxation of the lowest candidates by B3LYP-D4 in C-PCM water, in PySCF, 6 runs (6 to 16 atoms): 17 to 310 s each on 4 vCPUs (AMD EPYC, Intel Xeon).", "vibrations by B3LYP-D4 in C-PCM water, in PySCF, 4 runs (6 to 10 atoms): 21 to 216 s each on 4 vCPUs (AMD EPYC).", "search by a learned potential (OrbMol-v2) plus a model of solvation, 3 runs (16 atoms): 189 to 413 s each on 16 vCPUs (AMD EPYC, Intel Xeon).", "vibrations by B3LYP-D4 in C-PCM water, in PySCF, 2 runs (16 atoms): 167 to 191 s each on 16 vCPUs (AMD EPYC, Intel Xeon).", "def2-TZVPD single points in PySCF, in four functionals in SMD water, and in ωB97M-V also in C-PCM and a vacuum, 6 runs (6 to 16 atoms): 39 to 279 s each on 4 vCPUs (AMD EPYC)."]}